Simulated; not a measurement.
{"formula": "MgHfZn3", "space_group": "Cmcm", "property": "Bader charges", "method": {"name": "r²SCAN, with Bader's analysis of the density", "program": "our DFT code", "known_error": "In our tests on over 100 crystals, our DFT code's and VASP's mean charges of an element differed by 0.01 e in the median, and by about 0.3 e at most, in perchlorates, where our DFT code's match a calculation with all the electrons."}, "notes": ["Sites are numbered by element in the order of the structure's list, and are given only where an element's atoms differ by 0.05 e or more.", "A Bader charge is not an oxidation state: in a salt it's usually smaller, and in an alloy it also counts how the atoms share the space.", "Our own script averages the atoms' charges, and gives any maximum of the density on a bond between two like atoms of a non-metal or metalloid to those atoms.", "Electrons between the atoms, as in an electride, count as an atom's unless the density has a maximum there.", "The values leave out spin–orbit coupling."], "values": {"mean_charges_e": {"Mg": 1.49, "Hf": 1.32, "Zn": -0.93}, "charges_of_unlike_sites_e": {"Zn1": -1.4, "Zn2": -0.67, "Zn3": -0.74}, "mean_basin_volumes_Å3": {"Mg": 7.1, "Hf": 15.8, "Zn": 20.6}}, "structure": {"cell": {"a": 3.121, "b": 25.218, "c": 4.305}, "sites": [["Mg", "4c", 0, 0.215, 0.25], ["Hf", "4c", 0, 0.9281, 0.25], ["Zn", "4c", 0, 0.3279, 0.25], ["Zn", "4c", 0, 0.5243, 0.25], ["Zn", "4c", 0, 0.6215, 0.25]], "relaxed_in": "r²SCAN", "starting_structure": "a calculated one from the Alexandria database"}, "ground_state": {"method": "r²SCAN", "program": "our DFT code", "energy_above_hull_meV_per_atom": 32, "magnetic_order": "none"}, "run_times": {"this_property": ["Our DFT code, r²SCAN single point with Bader charges (10 atoms, 720 k-points): 9 s on 16 vCPUs (AMD EPYC)."]}}